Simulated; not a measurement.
{"formula": "BaPd5Sb2", "space_group": "Immm", "property": "Bader charges", "method": {"name": "r²SCAN, with Bader's analysis of the density", "program": "our DFT code", "known_error": "In our tests on over 100 crystals, our DFT code's and VASP's mean charges of an element differed by 0.01 e in the median, and by about 0.3 e at most, in perchlorates, where our DFT code's match a calculation with all the electrons."}, "notes": ["Sites are numbered by element in the order of the structure's list, and are given only where an element's atoms differ by 0.05 e or more.", "A Bader charge is not an oxidation state: in a salt it's usually smaller, and in an alloy it also counts how the atoms share the space.", "Our own script averages the atoms' charges, and gives any maximum of the density on a bond between two like atoms of a non-metal or metalloid to those atoms.", "Electrons between the atoms, as in an electride, count as an atom's unless the density has a maximum there.", "The values leave out spin–orbit coupling."], "structure": {"cell": {"a": 4.28, "b": 7.292, "c": 10.73}, "sites": [["Ba", "2a", 0, 0, 0], ["Pd", "2d", 0.5, 0, 0.5], ["Pd", "8l", 0, 0.1872, 0.3604], ["Sb", "4j", 0.5, 0, 0.2602]], "relaxed_in": "r²SCAN", "starting_structure": "a calculated one from the Alexandria database"}, "values": {"mean_charges_e": {"Ba": 1.31, "Pd": -0.37, "Sb": 0.27}, "charges_of_unlike_sites_e": {"Pd1": -0.32, "Pd2": -0.38}, "mean_basin_volumes_Å3": {"Ba": 25.4, "Pd": 19.9, "Sb": 21.3}}, "ground_state": {"method": "r²SCAN", "program": "our DFT code", "energy_above_hull_meV_per_atom": 68, "magnetic_order": "none"}, "run_times": {"this_property": ["Our DFT code, r²SCAN single point with Bader charges (8 atoms, 540 k-points): 38 s on 4 vCPUs (AMD EPYC)."]}}